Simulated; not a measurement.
{"formula": "VW2Se2S4", "space_group": "P3m1", "property": "lattice thermal conductivity", "of": {"temperature_K": 300}, "method": {"name": "harmonic phonons by finite displacements in r²SCAN+rVV10", "program": "Our DFT code for the forces and phonopy 4.13 for the interpolation, with our own scripts for the force constants and sums", "known_error": "In our tests of r²SCAN, 11 of 136 crystals with a measured structure had an imaginary mode, and in 7 crystals whose lowest mode was at 20i to 73i cm⁻¹, VASP's lay within 9 cm⁻¹ of it."}, "notes": ["The electrons are smeared by 0.15 eV, which weakens any anomaly that comes from the Fermi surface.", "The k-points can move a metal's low modes far: in our tests a denser mesh raised one by half in one metal, and made a large imaginary one real in another.", "The spectrum is that of this magnetic state, and weak moments that the real metal lacks could hide an instability.", "The values leave out spin–orbit coupling.", "The remaining notes are on the crystal's structure and ground state.", "r²SCAN+rVV10 can choose the wrong magnetic order, or give one to a crystal that really has none."], "caution": "The crystal's structure or ground state is in some doubt; see the notes after the results.", "structure": {"cell": {"a": 3.212, "c": 19.498}, "sites": [["V", "1a", 0, 0, 0], ["W", "1a", 0, 0, 0.3546], ["W", "1b", "1/3", "2/3", 0.6732], ["Se", "1b", "1/3", "2/3", 0.0828], ["Se", "1b", "1/3", "2/3", 0.9172], ["S", "1a", 0, 0, 0.5938], ["S", "1a", 0, 0, 0.7527], ["S", "1b", "1/3", "2/3", 0.2752], ["S", "1b", "1/3", "2/3", 0.434]], "relaxed_in": "r²SCAN+rVV10", "starting_structure": "a calculated one from the Alexandria database"}, "values": {"conductivity_W_per_m_K": null}, "ground_state": {"method": "r²SCAN+rVV10", "program": "our DFT code", "energy_above_hull_meV_per_atom": 25, "magnetic_order": "ferromagnetic", "kind_of_order_is_decided_in_this_method": false}, "notes_on_the_results": {"notes": ["No conductivity was calculated, since the Boltzmann equation needs every phonon to be real.", "There are imaginary modes at 1 of the 8 wavevectors that were calculated. The lowest calculated mode is 10i cm⁻¹ at A. It has 45% of its kinetic energy on W, 30% on Se and 16% on S, and moves the atoms mostly perpendicular to c. So in r²SCAN the crystal would distort at 0 K, but that functional can invent such a mode in a magnetic metal. In our test it gave a stable ferromagnet (hcp Co) a mode of about 250i cm⁻¹ in two codes, where PBEsol has a real one at 266 cm⁻¹.", "The remaining notes are on the crystal's structure and ground state.", "The magnetic order is undecided, since the lowest states are too close to rank with confidence.", "The V ions lie on a symmetry axis and, by a rough count from the net moment, may have their d level partly filled, and no run started from a Jahn–Teller distortion that alternates from ion to ion. So r²SCAN+rVV10 could have missed a gap that needs such a distortion, or an order of the orbitals or charges.", "Calculated moments can open a gap as narrow as this crystal's in one that is really a metal, as r²SCAN's do in TaSe₂, though a real gap may also be wider."]}, "run_times": {"this_property": ["Our DFT code, r²SCAN+rVV10 single point, 117 runs (spin-polarised): from 45 s (9 atoms, 1,800 k-points) to 8.9 min (54 atoms, 108 k-points) on 16 vCPUs, summing to 6.5 h.", "phonopy, phonon spectrum and thermal properties from given force constants (9 atoms): 2 s on 4 vCPUs (AMD EPYC).", "phonopy, phonon density of states from given force constants (9 atoms): 2 s on 4 vCPUs (AMD EPYC).", "Together these used 105 vCPU-hours."]}}